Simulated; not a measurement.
{"formula": "MgTi2O4", "space_group": "P1", "property": "band gap", "method": {"name": "HSE06, without phonons or spin–orbit coupling", "program": "dft", "known_error": "In our tests on seven magnetic oxides of Ti or V, HSE06's gap was 0.9 to 2.2 eV wider than the measured one."}, "notes": ["Whether the gap is direct is judged in the zone of the magnetic cell, which is twice as large as the crystal's primitive cell and folds its bands.", "HSE06 can hold up moments and open a false gap in a compound that is really a metal, as many with one d electron or a mixed valence are.", "The remaining notes are on the crystal's structure and ground state.", "r²SCAN+U can choose the wrong magnetic order, or give one to a crystal that really has none.", "A U can give moments to a compound with one d electron that really has none, as it does the metal SrVO₃, and VO₂, whose ions really pair.", "With a U, an order of the d orbitals can distort a crystal far more than it really does."], "structure": {"cell": {"a": 5.978, "b": 6.022, "c": 6.052, "alpha": 60.43, "beta": 60.41, "gamma": 89.93}, "sites": [["Mg", "1a", 0, 0, 0], ["Mg", "1a", 0.3772, 0.1293, 0.247], ["Ti", "1a", 0.372, 0.6332, 0.7438], ["Ti", "1a", 0.3775, 0.6328, 0.2515], ["Ti", "1a", 0.7534, 0.2597, 0.4931], ["Ti", "1a", 0.8859, 0.6341, 0.7364], ["O", "1a", 0.1169, 0.8628, 0.2843], ["O", "1a", 0.1356, 0.3965, 0.7301], ["O", "1a", 0.1462, 0.8704, 0.7291], ["O", "1a", 0.1522, 0.3976, 0.2297], ["O", "1a", 0.5986, 0.8616, 0.2626], ["O", "1a", 0.6088, 0.3853, 0.7651], ["O", "1a", 0.6186, 0.8668, 0.7636], ["O", "1a", 0.6399, 0.3967, 0.2085]], "relaxed_in": "r²SCAN+U (U = 1.4 eV on Ti)", "starting_structure": "a calculated one from the Materials Project"}, "values": {"band_gap_eV": 2.07, "gap_type": "indirect", "least_direct_gap_eV": 2.27, "sizes_of_the_largest_moments_within_atomic_spheres_μB": {"Ti": 0.69}}, "ground_state": {"method": "r²SCAN+U", "program": "dft", "energy_above_hull_meV_per_atom": 32, "band_gap_eV": 1.21, "magnetic_order": "antiferromagnetic"}, "notes_on_the_results": {"notes": ["The remaining notes are on the crystal's structure and ground state.", "The crystal's relaxation began in space group R3m with 14 atoms in the primitive cell, and didn't keep that symmetry.", "The crystal lies 32 meV per atom above another structure of this formula, one from the Materials Project in space group P4_1."]}, "run_times": {"this_property": ["HSE06 single point with band energies (28 atoms, 24 k-points, bands at 4 k-points, spin-polarised): 1.8 min on 16 vCPUs (AMD EPYC)."]}}